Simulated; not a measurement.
{"formula": "K2Ce2PuS6", "space_group": "C2/m", "property": "plasma frequency and Fermi velocity", "method": {"name": "r²SCAN+rVV10", "program": "The DFT code and BoltzTraP2 26.3.1", "known_error": "In our tests on 28 metals, its plasma frequencies missed the measured ones by 13% in the median and were mostly too high, most of all in the magnets Fe and FeSn, at 1.7 and 2.6 times the measured."}, "notes": ["BoltzTraP2 interpolated the bands from 553 irreducible k-points. The sums over the Fermi surface are at 300 K, without spin–orbit coupling. The plasma frequency is Drude's, unscreened. All electrons are taken to have one mean free path λ, which isn't calculated. Correlations that make electrons heavier are left out.", "In reality an actinide's 5f bands are much changed by spin–orbit coupling and by correlation, which are left out, so these figures are only a rough guide wherever those bands reach the Fermi level.", "These are the figures of the magnetic order that is given, and can change much with that order.", "Where Ce's 4f states lie at the Fermi level, their correlation can make the real velocity and plasma frequency far lower.", "The remaining notes are on the crystal's structure and ground state.", "One compound that might be among its lowest competing phases, CePu₂S₅ (structure by analogy, space group Pna2_1, with 32 atoms in its primitive cell), went uncalculated, so the energy above the hull may be too low.", "r²SCAN leaves the 4f electron of trivalent Ce at the Fermi level, which can make an insulator a metal. A partly filled 4f shell has several states in r²SCAN, and a calculation can end in one that is up to 0.1 eV per atom above the lowest.", "A partly filled 5f shell has several states in r²SCAN, and a calculation can end in one that is up to 0.1 eV per atom above the lowest, with another gap and another ranking of the magnetic orders.", "r²SCAN+rVV10 can give a metal moments that are too large, or that the real one lacks, and can choose the wrong order."], "caution": "Some of these results are doubtful; see the notes after them.", "structure": {"cell": {"a": 7.136, "b": 12.398, "c": 7.68, "beta": 108.06}, "sites": [["K", "4g", 0, 0.1668, 0], ["Ce", "4h", 0, 0.3344, 0.5], ["Pu", "2c", 0, 0, 0.5], ["S", "4i", 0.2621, 0, 0.2997], ["S", "8j", 0.2304, 0.1682, 0.6996]], "relaxed_in": "r²SCAN+rVV10", "starting_structure": "a calculated one from the Alexandria database"}, "values": {"plasma_frequency_eV": 0.17, "rms_fermi_velocity_1e5_m_per_s": 0.14, "resistivity_times_mean_free_path_1e-16_ohm_m2": 261, "lowest_plasma_frequency_eV": 0.03, "highest_plasma_frequency_eV": 0.23, "resistivity_times_mean_free_path_along_best_axis_1e-16_ohm_m2": 143, "resistivity_times_mean_free_path_along_worst_axis_1e-16_ohm_m2": null, "spin_polarisation_of_current_percent": 100}, "ground_state": {"method": "r²SCAN+rVV10", "program": "dft", "energy_above_hull_meV_per_atom": 32, "magnetic_order": "ferromagnetic", "kind_of_order_is_decided_in_this_method": false}, "notes_on_the_results": {"notes": ["The plasma frequency is 0.23 eV along b, 0.18 along a and 0.03 normal to the ab plane, with a root mean square of 0.17.", "The resistivity times λ is 143 × 10⁻¹⁶ Ω m² along b, 228 along a and 8600 normal to the ab plane, with a harmonic mean of 261. A product of over 999 isn't given as a value, since it is only rough, and the k-mesh's noise can make it far too low.", "The mean plasma frequency is 0.17 eV for the majority spin and 0.00 eV for the minority spin, which add in squares. In these sums the two spins have 1.60 and 0.00 states per eV and atom. With one relaxation time, the current's spin polarisation is 100%, in favour of the majority spin.", "A plasma frequency under 0.2 eV may be mostly the k-mesh's noise.", "The remaining notes are on the crystal's structure and ground state.", "The ground state's moments on plutonium are the spins alone, without the orbital moments that spin–orbit coupling brings. The real moments on plutonium, and their order, may be quite different, or they may vanish.", "The magnetic order is undecided, since the lowest states are too close to rank with confidence.", "The ground state's Fermi level lies less than 0.1 eV below a gap of about 0.6 eV, with 1 hole between them for every 11 atoms. r²SCAN puts the filled 5f levels of plutonium too high and the empty ones too low, which can close a gap, and then makes its magnetic order unreliable.", "Spin–orbit coupling takes the ground state's density of states at the Fermi level from 1.12 to 1.40 per eV per atom. So large a change may come from a sharp peak, and is then unreliable."]}, "run_times": {"this_property": ["r²SCAN+rVV10 single point with band energies, 5 runs (11 atoms, 288 k-points, spin-polarised): from 2.4 min (bands at 320 k-points) to 9.0 min (bands at 185 k-points) on 16 vCPUs, summing to 24 min.", "BoltzTraP2, band interpolation and Boltzmann transport, 3 runs (11 atoms, 5 bands): from 3 s (77 irreducible k-points) to 4 s (553 irreducible k-points) on 4 vCPUs (AMD EPYC), summing to 10 s.", "Together these used 6.5 vCPU-hours."]}}